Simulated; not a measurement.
{"formula": "AgAuAl", "space_group": "Cmcm", "property": "electric field gradients and quadrupole couplings", "method": {"name": "r²SCAN", "program": "dft", "known_error": "These runs use's own PAW data, which differ from the ground state's."}, "notes": ["The gradients are for atoms at rest. Vzz is the tensor's principal value of largest size. A coupling is the size of eQVzz/h, for the isotope's tabulated quadrupole moment Q (Stone, IAEA, INDC(NDS)-0833, 2021).", "Spin–orbit coupling is left out, which can move the gradients at and beside Au. In our tests it moved some heavy elements' by next to nothing, and Bi's in Bi₂Se₃ by over half."], "caution": "Some of these results are doubtful; see the notes after them.", "values": {"sites": {"Ag": {"Vzz_1e21_V_per_m2": 3.44, "asymmetry": 0.36}, "Au": {"Vzz_1e21_V_per_m2": 6.93, "asymmetry": 0.62, "Vzz_axis": "along b", "isotope": "197Au", "quadrupole_coupling_size_MHz": 91.6, "highest_NQR_line_MHz": 48.6}, "Al": {"Vzz_1e21_V_per_m2": -0.47, "asymmetry": 0.89, "isotope": "27Al", "quadrupole_coupling_size_MHz": 1.65, "highest_NQR_line_MHz": 0.444}}}, "structure": {"cell": {"a": 4.199, "b": 11.105, "c": 4.283}, "sites": [["Ag", "4c", 0, 0.081, 0.25], ["Au", "4c", 0, 0.3878, 0.25], ["Al", "4c", 0, 0.7494, 0.25]], "relaxed_in": "r²SCAN", "starting_structure": "a calculated one from the Alexandria database"}, "ground_state": {"method": "r²SCAN", "program": "dft", "energy_above_hull_meV_per_atom": 57, "magnetic_order": "none"}, "notes_on_the_results": {"notes": ["By Löwdin's projections in the DFT code, Au's d orbitals hold 9.64 electrons, and dxy + dx²−y² − (dxz + dyz)/2 − dz² is −0.02, with z along the axis of Vzz. These counts move charge from anions to cations, so they compare only between sites with like neighbours, and to about 0.03 electron. A positive imbalance makes Vzz more positive, but uneven p orbitals, which aren't counted, often outweigh it.", "The gradient at Au is less sure than the known error says. Those of linear gold(I) were 11 to 38% too small, and those of square-planar gold(III) up to 1.9 mm/s off, most of all where the measured one is near zero.", "At Ag and Al, a coarser mesh of k-points may change the gradient by up to a quarter, or by 0.04 × 10²¹ V/m² where it is small.", "Where the asymmetry is near 1, Vzz's sign and axis say little."]}, "run_times": {"this_property": ["r²SCAN single point with electric field gradients (6 atoms, 4,200 k-points): 2.4 min on 4 vCPUs (Intel Xeon).", "r²SCAN single point with electric field gradients on a coarser k-mesh as a check (6 atoms, 1,944 k-points): 32 s on 4 vCPUs (Intel Xeon).", "r²SCAN single point (6 atoms, 900 k-points): 21 s on 4 vCPUs (AMD EPYC).", "Together these used 13 vCPU-minutes."]}}